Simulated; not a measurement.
{"step": "MoOBr3* → MoOBr2* + Br*", "face": "Mo(110)", "about": "Part of a network of reactions for the thermal atomic layer deposition of Mo on itself. The slab was cut from the crystal at rev-vdW-DF2's lattice (a = 3.149 Å), and is 6.7 Å thick, with its lowest 50% of atoms held. In rev-vdW-DF2's tests of this slab with Cl, CO and an adatom, a finer k-mesh than the energies' moved an energy of adsorption by up to 0.03 eV (1.5%), a wider cell (where the site was the same) by 0.02 eV (0.8%), and more held layers by 0.02 eV (0.9%), where the percentages are of those energies' mean size. ", "method": "Plane-wave PAW DFT in our DFT code. rev-vdW-DF2 made the structures and vibrations, from starts that learned potentials proposed, and r²SCAN+rVV10, optB88-vdW and RPBE are single points on those structures. optB88-vdW is close kin to rev-vdW-DF2, so their agreement shows little, and RPBE has no dispersion, so it binds large fragments too weakly. A star marks what is adsorbed. Each fragment is alone in its cell on a clean face, where a film that grows is crowded and rough. Energies are electronic, with no zero-point energy unless they say so. The slab is Mo64, with its lowest 32 atoms held, in a cell of 1.12 nm² by 22.5 Å, with a dipole correction. Its k-mesh is 2×2 shifted for structures and 3×3 for energies, which are extrapolated from a Gaussian smearing of 0.2 eV. Each energy had a search for lower electronic states. rev-vdW-DF2's also tested for a magnet, and the other methods have spin only where it found one. Wavenumbers are with the slab held still, so by the reduced mass the stretch of a bond to one of its atoms is too low, by up to about half where that atom is much the lighter. Reactants and products are each at their lowest found, and apart, from runs that aren't among those timed here. Atoms count as bonded within 1.22 times the sum of their covalent radii plus 0.1 Å, and hollows of different stacking aren't told apart.", "search": "The learned potential PET-MAD began 18 scans and 40 guesses with the bonds half made, and refined the lowest, which it also tried at 24 other places. Another learned potential climbed from 32 copies of the lowest tops. DFT tried 5 of the lowest paths, and a lower one may exist. Moves between sites and conformers are taken to be faster than the step. One calculator jumped between all these structures, which is the likely cause of any warning on its trajectory's energy.", "known_errors": ["Against 15 barriers of small molecules on Ru, Rh, Ir and NiAl, derived from measurements (three are those of functionals that match molecular beams, one of them RPBE), the mean absolute error was 0.41 eV (46% of the mean size) in rev-vdW-DF2, 0.50 (55%) in r²SCAN+rVV10, 0.35 (39%) in optB88-vdW and 0.16 (18%) in RPBE. On average rev-vdW-DF2 put the 7 from the gas 0.56 eV (77%) too low, the 5 splittings on the surface 0.29 eV (31%) too low and the 3 recombinations 0.28 eV (22%) too high. In rev-vdW-DF2, 29 differences between them of over 0.2 eV (0.87 on average) were 58% off, and 86% had the right sign. So rev-vdW-DF2 missed our pass mark (0.2 eV and 25%, with differences under 50% off and 85% right in sign). RPBE met it. Trends between faces are barely tested. No measured case had a halogen, a precursor or a large ligand, or was on Mo or a silicide.", "In all 26 whole reactions that were checked against tabulated enthalpies (of metal halides, carbonyls and RuO₄), all four methods put the way from the gaseous precursor to the film too far uphill, by a mean 1.6 to 1.9 eV a molecule (47% to 57% of the mean size). Their spread doesn't show this error, and how it's shared among the steps is unknown.", "A random 162 steps were searched again on PET-MAD alone, about three times as hard and from another seed. In rev-vdW-DF2 its top was over 0.1 eV lower (about 14% of a typical barrier) in 24, and that much higher in 11. Only 10 of the lower ones were converged saddles that lead to the products, and those were at most 0.5 eV lower.", "As a test of the program alone, VASP made r²SCAN+rVV10 single points on the same structures for 1099 steps of smaller fragments without spin. Its barriers differed from our DFT code's by a mean 0.004 eV (0.6% of their mean size), and by at most 0.03."], "outcome": "The top is a saddle that was converged on DFT's forces, with a negative curvature along its mode. DFT relaxations from its two sides gave the structures before and after it. Those could stop at 0.05 eV/Å, so either may be a shelf and no true minimum.", "top_above_the_reactants_eV": {"rev-vdW-DF2": 0.09, "r²SCAN+rVV10": 0.13, "optB88-vdW": 0.07, "RPBE": 0.06, "range": "0.07 eV, of values near zero (0.06 eV without RPBE)"}, "reaction_energy_eV": {"rev-vdW-DF2": -0.09, "r²SCAN+rVV10": -0.11, "optB88-vdW": -0.08, "RPBE": -0.14, "range": "0.06 eV, 57% of their mean size (0.03 eV without RPBE)", "signs": "agree"}, "rates": {"about": "By transition-state theory, at kT/h over the highest in free energy of the top and the two sides, with no tunnelling, diffusion or count of equivalent paths. Where two fragments meet, a constant is per site, and is to be multiplied by both coverages. The adsorbate's atoms vibrate harmonically on a rigid slab, with imaginary modes and those under 50 cm⁻¹ raised to that, which understates the entropy of what is loosely bound.", "°C": [200, 300, 400], "forward": {"rev-vdW-DF2_zero_point_change_to_the_top_eV": -0.01, "rev-vdW-DF2_prefactor_over_the_top_at_300_°C_per_s": "1.8e+12", "log10_rate_constant_per_s": {"rev-vdW-DF2": [11.3, 11.5, 11.6], "r²SCAN+rVV10": [10.9, 11.1, 11.3], "optB88-vdW": [11.6, 11.7, 11.8], "RPBE": [11.7, 11.8, 11.9], "range": [0.8, 0.7, 0.6], "range_without_RPBE": [0.7, 0.6, 0.5]}}, "backward": {"rev-vdW-DF2_zero_point_change_to_the_top_eV": 0.01, "rev-vdW-DF2_prefactor_over_the_top_at_300_°C_per_s": "9.7e+11", "log10_rate_constant_per_s": {"rev-vdW-DF2": [10.0, 10.4, 10.6], "r²SCAN+rVV10": [9.3, 9.8, 10.1], "optB88-vdW": [10.3, 10.6, 10.8], "RPBE": [9.8, 10.2, 10.4], "range": [1.0, 0.8, 0.7], "range_without_RPBE": [1.0, 0.8, 0.7]}}}, "in_rev-vdW-DF2": {"apart": {"MoOBr3*": "Mo to 4 Mo; Br to 2 Mo; Br to 3 Mo (×2); O to 3 Mo", "MoOBr2*": "Mo to 4 Mo; Br to 3 Mo (×2); O to 3 Mo", "Br*": "Br to 3 Mo"}, "along_the_path": {"before": {"eV_against_the_top_on_the_structures_mesh": -0.11, "parting_Mo1–Br2_Å": 2.71, "bonded": "Mo to 4 Mo; Br to 2 Mo; Br to 3 Mo (×2); O to 3 Mo"}, "top": {"eV_against_the_top_on_the_structures_mesh": 0.0, "parting_Mo1–Br2_Å": 2.87, "bonded": "Mo to 4 Mo; Br to 3 Mo (×2); Br to 1 Mo; O to 3 Mo"}, "after": {"eV_against_the_top_on_the_structures_mesh": -0.6, "parting_Mo1–Br2_Å": 3.67, "bonded": "Mo to 4 Mo; Br to 3 Mo (×2); Br to 1 Mo; O to 3 Mo"}}, "at_the_top": {"bonds_to_the_slab_Å": {"Mo1–Mo(s)": [2.39, 2.69, 2.72, 3.29], "Br2–Mo(s)": [2.7, 2.76, 3.11], "Br3–Mo(s)": [2.8, 2.81, 2.86], "Br4–Mo(s)": [2.71], "O5–Mo(s)": [2.08, 2.13, 2.21]}, "own_bonds_Å": {"Mo1–Br2": 2.87, "Mo1–Br3": 2.75, "Mo1–Br4": 2.58, "Mo1–O5": 2.15}, "bader_charge_e": -1.94, "bader_charges_e": {"Mo1": 0.69, "Br2": -0.51, "Br3": -0.51, "Br4": -0.51, "O5": -1.11}, "work_function_eV": {"clean": 4.84, "with_it": 4.49}, "d_band_centre_of_the_bonded_atoms_when_clean_eV": -0.21, "largest_move_of_a_slab_atom_Å": 0.13, "wavenumbers_cm-1": "22i 40 63 73 92 102 106 126 130 154 193 218 336 347 451", "structure_Å": "Mo1 0.00 0.00 1.93; Br2 -2.49 -1.37 2.33; Br3 1.19 -2.44 2.31; Br4 -1.29 2.11 2.68; O5 1.90 0.84 1.40; Mo(s) -1.13 -0.83 -0.01; Mo(s) -2.01 1.84 0.08; Mo(s) 1.74 -0.80 0.04; Mo(s) 0.69 1.85 0.05; Mo(s) -2.87 -3.38 -0.01; Mo(s) -3.84 -0.77 0.08; Mo(s) -0.14 -3.38 0.02; Mo(s) 2.59 -3.33 0.06; Mo(s) 3.46 1.72 0.10"}}, "notes": ["Past the top further bonds part, to give MoOBr* + 2 Br*, so the path doesn't end at the equation's products, and any backward rate follows only from detailed balance."], "run_times": ["a search for a fragment's poses with the learned potential PET-MAD (69 atoms): 373 s on 16 vCPUs (AMD EPYC).", "a search for a step's saddles with the learned potential PET-MAD (69 atoms): 490 s on 16 vCPUs (AMD EPYC).", "rev-vdW-DF2 search for a saddle and its ends in our DFT code, with the learned potential PET-MAD choosing the steps, 2 runs (69 atoms): 365 to 1,296 s each on 16 vCPUs (AMD EPYC).", "rev-vdW-DF2 relaxation of a slab in our DFT code (64 atoms): 29 s on 16 vCPUs (AMD EPYC).", "rev-vdW-DF2 single point on a slab in our DFT code, with a search for lower electronic states, 3 runs (64 to 69 atoms): 19 to 316 s each on 16 vCPUs (AMD EPYC).", "r²SCAN+rVV10 single point on a slab in our DFT code, with a search for lower electronic states, 2 runs (64 to 69 atoms): 123 to 151 s each on 16 vCPUs (AMD EPYC).", "optB88-vdW single point on a slab in our DFT code, with a search for lower electronic states, 2 runs (64 to 69 atoms): 37 to 47 s each on 16 vCPUs (AMD EPYC).", "RPBE single point on a slab in our DFT code, with a search for lower electronic states, 2 runs (64 to 69 atoms): 32 to 40 s each on 16 vCPUs (AMD EPYC).", "searches for saddles and their ends with a learned potential, and not DFT (69 atoms): 20 s on one shared H100.", "rev-vdW-DF2 force constants of an adsorbate by finite differences in our DFT code (69 atoms): 519 s on 16 vCPUs (AMD EPYC)."]}